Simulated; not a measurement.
{"formula": "Sc2NbGe2", "space_group": "P4/mbm", "property": "electric field gradients and quadrupole couplings", "method": {"name": "r²SCAN", "program": "dft", "known_error": "In our tests on 74 crystals, none a known magnet or with a U, 83 quadrupole couplings lay typically 10% from the measured ones, but small ones can be far off, and in four salts with nearly degenerate d orbitals Fe's Mössbauer splittings were mostly 1.6 to 3 times too large."}, "notes": ["The gradients are for atoms at rest. Vzz is the tensor's principal value of largest size. A coupling is the size of eQVzz/h, for the isotope's tabulated quadrupole moment Q (Stone, IAEA, INDC(NDS)-0833, 2021).", "The gradients are those of the magnetic state, whose order, uneven filling of the orbitals or slight distortion can give a site a gradient or an asymmetry that the structure's symmetry forbids. Where it makes a site's atoms differ, the largest is given. An NQR line leaves out the hyperfine field of that order, which would split it."], "caution": "Some of these results are doubtful; see the notes after them.", "values": {"sites": {"Sc": {"Vzz_1e21_V_per_m2": -0.56, "asymmetry": 0.07, "isotope": "45Sc", "quadrupole_coupling_size_MHz": 3.0, "highest_NQR_line_MHz": 0.643}, "Nb": {"Vzz_1e21_V_per_m2": 7.58, "asymmetry": 0.0, "Vzz_axis": "along c", "isotope": "93Nb", "quadrupole_coupling_size_MHz": 58.6, "highest_NQR_line_MHz": 9.77}, "Ge": {"Vzz_1e21_V_per_m2": 7.31, "asymmetry": 0.91, "isotope": "73Ge", "quadrupole_coupling_size_MHz": 34.6, "highest_NQR_line_MHz": 5.36}}}, "structure": {"cell": {"a": 7.007, "c": 3.835}, "sites": [["Sc", "4g", 0.1732, 0.6732, 0], ["Nb", "2b", 0, 0, 0.5], ["Ge", "4h", 0.3688, 0.8688, 0.5]], "relaxed_in": "r²SCAN", "starting_structure": "a calculated one from the Alexandria database"}, "ground_state": {"method": "r²SCAN", "program": "dft", "energy_above_hull_meV_per_atom": 99, "magnetic_order": "antiferromagnetic"}, "notes_on_the_results": {"notes": ["By Löwdin's projections, Nb's d orbitals hold 4.30 electrons, and dxy + dx²−y² − (dxz + dyz)/2 − dz² is +0.18, with z along the axis of Vzz. These counts move charge from anions to cations, so they compare only between sites with like neighbours, and to about 0.03 electron. A positive imbalance makes Vzz more positive, but uneven p orbitals, which aren't counted, often outweigh it.", "At Sc and Ge, a coarser mesh of k-points may change the gradient by up to a quarter, or by 0.04 × 10²¹ V/m² where it is small.", "Where the asymmetry is near 1, Vzz's sign and axis say little.", "The remaining notes are on the crystal's structure and ground state.", "Only some starts reach its moments, and DFT often gives such a metal moments that the real one lacks, so this one's may not be real."]}, "run_times": {"this_property": ["r²SCAN single point with electric field gradients, 2 runs (20 atoms, spin-polarised): 31 s (250 k-points) and 58 s (490 k-points) on 16 vCPUs (AMD EPYC).", "r²SCAN single point (20 atoms, 250 k-points, spin-polarised): 36 s on 16 vCPUs (AMD EPYC).", "Together these used 33 vCPU-minutes."]}}